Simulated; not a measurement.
{"formula": "GaAl3O6", "space_group": "R-3", "property": "a calculation that gave no result", "of": {"calculation": "a search for hops corrected by DFT", "settings": {"ion": "O", "by": "vacancy", "directions": 1}}, "method": {"name": "a search for hops corrected by DFT, for the crystal as relaxed in r²SCAN", "program": "UPET 0.3.1, and the DFT code"}, "notes": ["The remaining notes are on the crystal's structure and ground state.", "The gap in r²SCAN is typically 20 to 30% too narrow, by our tests."], "structure": {"cell": {"a": 4.816, "c": 26.233}, "sites": [["Ga", "6c", 0, 0, 0.0722], ["Al", "6c", 0, 0, 0.1751], ["Al", "6c", 0, 0, 0.3246], ["Al", "6c", 0, 0, 0.4272], ["O", "18f", 0.0011, 0.3114, 0.1259], ["O", "18f", 0.0115, 0.7051, 0.3746]], "relaxed_in": "r²SCAN", "starting_structure": "an ordered model of a disordered alloy, made by putting other elements into a structure from the Materials Project or the Crystallography Open Database and relaxing it with the learned potential PET-OMat"}, "ground_state": {"method": "r²SCAN", "program": "dft", "energy_above_hull_meV_per_atom": 13, "magnetic_order": "none"}, "notes_on_the_results": {"notes": ["No barrier is given for O by vacancies, since one candidate hop's saddle wasn't reached or wasn't sought, and the learned potential's rough energy halfway along it leaves open that this hop gives a lower path. The search ran in the learned potential PET-MAD, in a supercell of 80 atoms that repeats every 9.6 Å, with the crystal's lattice held. The vacancy is made by removing O²⁻, against a uniform background charge. As the potential relaxes it in this supercell, without DFT, the vacancy is lowest at O2. It is 1.37 eV higher at O1. In r²SCAN, O1 is the lowest, and O2 is 0.18 eV higher. As DFT relaxed O2, an atom moved 0.9 Å, so its energy may be another form's. As DFT relaxed O1, an atom moved 0.8 Å, so its energy may be another form's. Energies are counted from the vacancy's lowest form, and the potential's values, in the same supercell, are in brackets. Those come from structures that the potential relaxed and DFT didn't. The vacancy's hops calculated in r²SCAN are one from O1 to O1, of 2.59 Å along ⟨1 −1 0⟩, with its saddle at 1.07 eV (3.02); one from O2 to O2, of 2.51 Å along ⟨1 −1 0⟩, at 1.09 eV (2.71); one from O2 to O2, of 2.57 Å, at 1.69 eV (3.35); one from O1 to O2, of 2.74 Å, at 1.78 eV (3.36); one from O2 to O2, of 2.77 Å, at 1.78 eV (3.27); one from O1 to O1, of 2.62 Å, at 1.82 eV (3.62); one from O1 to O1, of 2.71 Å, at 1.83 eV (3.56); one from O1 to O2, of 2.81 Å, at 2.07 eV (3.74); one from O2 to O2, of 2.86 Å in the ab plane, at 2.82 eV (4.31). The potential's own energies, on structures that it relaxed and DFT didn't, give 3.27 eV in this supercell. Taken as they stand, DFT's give a path in the ab plane at 1.69 eV. That figure fails a check, so it may be far off, and doesn't count as a value. The potential's own figures are also in doubt, since the top of a hop that may decide the barrier changes from 3.35 to 1.35 eV between supercells of 80 and 320 atoms. So large a fall of the potential's barrier probably isn't an effect of the cell's size. In 16 of 18 such falls that we tested, the saddle had slid off as it was relaxed again in the larger cell. Within one search, any second potential only recalculates the energies, with no atom moved, and its figures aren't given here."]}, "run_times": {"this_calculation": ["The learned potential PET-MAD, relaxations and nudged elastic bands for a vacancy's hops (79 atoms, at least 9 paths, minima and saddles relaxed again with 319 atoms): 11 min on 16 vCPUs (Intel Xeon).", "The learned potential PET-MAD, finite-difference Hessian to precondition DFT's steps, 11 runs (79 atoms): 71 to 89 s each on 4 vCPUs (AMD EPYC), summing to 15 min.", "r²SCAN single point, 54 runs (79 atoms, 1 k-point, charged cell): 10 to 33 s each on 4 vCPUs, summing to 14 min.", "Together these used 4.9 vCPU-hours."]}}